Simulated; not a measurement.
{"formula": "BeO", "space_group": "I4/m", "property": "Bader charges", "method": {"name": "r²SCAN, with Bader's analysis of the density", "program": "our DFT code", "known_error": "In our tests on over 100 crystals, our DFT code's and VASP's mean charges of an element differed by 0.01 e in the median, and by about 0.3 e at most, in perchlorates, where our DFT code's match a calculation with all the electrons."}, "notes": ["A Bader charge is not an oxidation state: in a salt it's usually smaller, and in an alloy it also counts how the atoms share the space.", "Our own script averages the atoms' charges, and gives any maximum of the density on a bond between two like atoms of a non-metal or metalloid to those atoms.", "The remaining notes are on the crystal's structure and ground state.", "The gap in r²SCAN is typically 20 to 30% too narrow, by our tests."], "caution": "The crystal's structure or ground state is in some doubt; see the notes after the results.", "values": {"mean_charges_e": {"Be": 1.76, "O": -1.76}, "mean_basin_volumes_Å3": {"Be": 1.4, "O": 14.5}}, "structure": {"cell": {"a": 6.786, "c": 2.763}, "sites": [["Be", "8h", 0.1292, 0.2959, 0], ["O", "8h", 0.1035, 0.718, 0]], "relaxed_in": "r²SCAN", "starting_structure": "a calculated one from the Alexandria database"}, "ground_state": {"method": "r²SCAN", "program": "our DFT code", "energy_above_hull_meV_per_atom": 104, "magnetic_order": "none"}, "notes_on_the_results": {"notes": ["The remaining notes are on the crystal's structure and ground state.", "The crystal lies 104 meV per atom above another structure of this formula, a measured one (COD 9008861) in space group P6_3mc."]}, "run_times": {"this_property": ["Our DFT code, r²SCAN single point with Bader charges (8 atoms, 648 k-points): 5 s on 4 vCPUs (AMD EPYC)."]}}